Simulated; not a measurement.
{"formula": "Mg3Al2Si3O12", "space_group": "Ia-3d", "property": "the gap and the moments in a hybrid functional", "method": {"name": "a hybrid functional, starting from the crystal as relaxed in r²SCAN", "program": "dft", "settings": {"hybrid": "B3LYP"}, "run_in": "B3LYP", "as_run": ["The DFT code calculated the crystal as relaxed in r²SCAN, with no atom moved, in B3LYP, which has 20% exact exchange at every range, with parameters fitted to molecules."], "in_general": "Bands and any moments are made self-consistent in the hybrid from the ground state's magnetic order, with atoms held and without spin–orbit coupling. The less a crystal screens, the more exact exchange it needs. In our tests against 125 nonmagnetic solids' measured gaps, HSE06 was mostly nearer where PBE0 gave under 5 eV, which averaged 0.5 too wide. PBE0 was nearer above. Beyond 6.5 eV both fell short. The DFT code gives the levels and the moments, and our own scripts find the band edges among them."}, "notes": ["The DFT code calculated the crystal as relaxed in r²SCAN, with no atom moved, in B3LYP, which has 20% exact exchange at every range, with parameters fitted to molecules."], "structure": {"cell": {"a": 11.449}, "sites": [["Mg", "24c", 0.125, 0, 0.25], ["Al", "16a", 0, 0, 0], ["Si", "24d", 0.375, 0, 0.25], ["O", "96h", 0.033, 0.5506, 0.3467]], "relaxed_in": "r²SCAN", "starting_structure": "a measured one from the Crystallography Open Database"}, "values": {"band_gap_by_B3LYP_in_eV": 7.52}, "notes_on_the_results": {"notes": ["Band gap (B3LYP): 7.52 eV, indirect, from H to Γ. The least direct gap is 7.57 eV, at Γ. r²SCAN's own gap is 6.04 eV, and its least direct gap is 6.09 eV."]}, "run_times": {"this_calculation": ["B3LYP single point with band energies (80 atoms, 2×2×2 k-mesh, bands at 1 k-point): 35 s on 32 vCPUs (Intel Xeon)."]}}